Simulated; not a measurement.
{"formula": "Mo2(PO4)3", "space_group": "P1", "property": "Bader charges", "method": {"name": "r²SCAN+U (U = 2.7 eV on Mo), with Bader's analysis of the density", "program": "our DFT code", "known_error": "In our tests on over 100 crystals, our DFT code's and VASP's mean charges of an element differed by 0.01 e in the median, and by about 0.3 e at most, in perchlorates, where our DFT code's match a calculation with all the electrons."}, "notes": ["Sites are numbered by element in the order of the structure's list, and are given only where an element's atoms differ by 0.05 e or more.", "A Bader charge is not an oxidation state: in a salt it's usually smaller, and in an alloy it also counts how the atoms share the space.", "Our own script averages the atoms' charges, and gives any maximum of the density on a bond between two like atoms of a non-metal or metalloid to those atoms.", "The remaining notes are on the crystal's structure and ground state.", "The gap in r²SCAN+U may be too narrow, but a U on Mo or W can also open a gap in a crystal that is really a metal.", "r²SCAN+U can choose the wrong magnetic order, or give one to a crystal that really has none."], "caution": "The crystal's structure or ground state is in some doubt; see the notes after the results.", "values": {"mean_charges_e": {"Mo": 2.71, "P": 3.92, "O": -1.43}, "charges_of_unlike_sites_e": {"Mo1": 2.84, "Mo2": 2.84, "Mo3": 2.58, "Mo4": 2.58, "O1": -1.42, "O2": -1.37, "O3": -1.43, "O4": -1.4, "O5": -1.43, "O6": -1.48, "O7": -1.42, "O8": -1.47, "O9": -1.44, "O10": -1.44, "O11": -1.34, "O12": -1.46, "O13": -1.43, "O14": -1.46, "O15": -1.48, "O16": -1.43, "O17": -1.48, "O18": -1.43, "O19": -1.47, "O20": -1.45, "O21": -1.47, "O22": -1.34, "O23": -1.43, "O24": -1.36}, "mean_basin_volumes_Å3": {"Mo": 9.9, "P": 2.8, "O": 16.2}}, "structure": {"cell": {"a": 8.642, "b": 8.667, "c": 8.885, "alpha": 60.79, "beta": 89.84, "gamma": 59.97}, "sites": [["Mo", "1a", 0, 0, 0], ["Mo", "1a", 0.2064, 0.5708, 0.6446], ["Mo", "1a", 0.4997, 0.9951, 0.5023], ["Mo", "1a", 0.7067, 0.5722, 0.1505], ["P", "1a", 0.1041, 0.5014, 0.3269], ["P", "1a", 0.3198, 0.7801, 0.8282], ["P", "1a", 0.3871, 0.7883, 0.3208], ["P", "1a", 0.6062, 0.0656, 0.8249], ["P", "1a", 0.8201, 0.0717, 0.3267], ["P", "1a", 0.885, 0.5022, 0.82], ["O", "1a", 0.0629, 0.5006, 0.809], ["O", "1a", 0.0647, 0.7152, 0.1586], ["O", "1a", 0.1035, 0.5133, 0.4934], ["O", "1a", 0.129, 0.9249, 0.8412], ["O", "1a", 0.2353, 0.9173, 0.1399], ["O", "1a", 0.2888, 0.3204, 0.3484], ["O", "1a", 0.3024, 0.6294, 0.7975], ["O", "1a", 0.3514, 0.9284, 0.6674], ["O", "1a", 0.342, 0.6522, 0.4769], ["O", "1a", 0.3897, 0.9496, 0.3456], ["O", "1a", 0.4197, 0.2834, 0.7715], ["O", "1a", 0.478, 0.6399, 1.0067], ["O", "1a", 0.5758, 0.6332, 0.3167], ["O", "1a", 0.6026, 0.0382, 0.6691], ["O", "1a", 0.6152, 0.8909, 0.9972], ["O", "1a", 0.6477, 0.0655, 0.3449], ["O", "1a", 0.7226, 0.6749, 0.6447], ["O", "1a", 0.7673, 0.0868, 0.85], ["O", "1a", 0.7983, 0.2564, 0.3231], ["O", "1a", 0.859, 0.0737, 0.1586], ["O", "1a", 0.8385, 0.5092, 0.9817], ["O", "1a", 0.9364, 0.2827, 0.8582], ["O", "1a", 0.9421, 0.4864, 0.2912], ["O", "1a", 0.9923, 0.8607, 0.4997]], "relaxed_in": "r²SCAN+U (U = 2.7 eV on Mo)", "starting_structure": "a calculated one from the Materials Project"}, "ground_state": {"method": "r²SCAN+U", "program": "our DFT code", "energy_above_hull_meV_per_atom": 16, "magnetic_order": "ferromagnetic"}, "notes_on_the_results": {"notes": ["The basins leave out 7% of the cell, where the density is under 0.001 electrons per bohr³.", "The remaining notes are on the crystal's structure and ground state.", "Another structure of this formula, one from the Materials Project in space group P2_1/c, lies 16 meV per atom below the crystal."]}, "run_times": {"this_property": ["Our DFT code, r²SCAN+U single point with Bader charges (34 atoms, 144 k-points, spin-polarised): 3.4 min on 16 vCPUs (AMD EPYC)."]}}